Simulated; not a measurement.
{"formula": "W", "space_group": "Pm-3n", "property": "surface energy and work function", "of": {"face": "(1 1 1)", "terminations": ["W, with 3 W at 0.73 Å beneath it as cut", "3 W, with W at 0.73 Å beneath it as cut"]}, "method": {"name": "r²SCAN on a slab", "program": "dft", "known_error": "In our r²SCAN tests, work functions were 0.2 eV too low on average and up to 0.7 (37 faces of 16 crystals), and five elements' mean surface energies within 21% of measurement; compounds' are untested."}, "notes": ["The surface stress is rough: in our test on one face of a metal, it went from 0.8 to 1.9 N/m with the mesh and the thickness.", "The cut breaks 61.0 W–W (2.53 to 3.10 Å) bonds per nm², for the two new faces together.", "The slab's two sides differ, so its energy and stress are their means, and any pair of numbers is in the order of the terminations.", "The slab is bare and stoichiometric. A learned potential (PET-OMat) chose its cut and starting positions, from which r²SCAN relaxed it, with its middle held. A reconstruction may have been missed, and no other thickness was tried.", "The values leave out spin–orbit coupling.", "The remaining notes are on the crystal's structure and ground state.", "A real form can lie above another if it is made at high pressure or temperature. DFT can also misrank two forms, as r²SCAN puts rutile above anatase, and hcp Co above bcc."], "values": {"mean_surface_energy_J_per_m2": 3.95, "work_function_eV": [4.23, 4.38], "mean_tensile_surface_stress_averaged_over_directions_N_per_m": 3.6, "outer_atoms_move_out_from_slab_middle_A": [{"W": -0.26}, {"W": -0.23}]}, "measured": ["Measured on W (Im-3m): mean surface energy 2.9 J/m² (crystal-vapour).", "Measured on W (Im-3m): mean surface energy 2.9 J/m² (crystal-vapor).", "Measured on W (bcc, Im-3m): work function 4.47 eV (single crystal, (111) face, field emission retarding potential).", "Measured on W (phase not stated): work function 4.6 eV (single crystal, (111) face, surface structurally changed by prolonged high-temperature outgassing; relative to W foil taken as 4.55 eV).", "Measured on W (Im-3m): work function 4.38 eV ((111) face, thermionic)."], "structure": {"cell": {"a": 5.054}, "sites": [["W", "2a", 0, 0, 0], ["W", "6c", 0.25, 0, 0.5]], "relaxed_in": "r²SCAN", "starting_structure": "a calculated one from the Open Quantum Materials Database", "slab": {"atoms": 32, "thickness_A": 11.7, "surface_cell": {"a": 7.15, "b": 7.15, "gamma": 60.0}}}, "ground_state": {"method": "r²SCAN", "program": "dft", "energy_above_hull_meV_per_atom": 111, "magnetic_order": "none"}, "notes_on_the_results": {"notes": ["Another cut of this face gives 3.94 J/m².", "The remaining notes are on the crystal's structure and ground state.", "The crystal lies 111 meV per atom above another structure of this formula, a measured one (COD 9006486) in space group Im-3m."]}, "run_times": {"this_property": ["The learned potential PET-OMat, first guess at the structure, which DFT may not use (8 atoms): 8 s on 4 vCPUs (AMD EPYC).", "The learned potential PET-OMat, screening and relaxations of candidate slabs, 3 runs (at most 112 atoms): from 33 s (1 face) to 1.8 min (8 faces) on 16 vCPUs (Intel Xeon), summing to 3.1 min.", "r²SCAN relaxation in a fixed cell, 6 runs (cell with vacuum): from 4.2 min (24 atoms, 64 k-points, 5 steps) to 26 min (64 atoms, 18 k-points, 7 steps) on 16 vCPUs (AMD EPYC), summing to 64 min.", "r²SCAN single point, 9 runs: from 27 s (16 atoms, 832 k-points) to 3.6 min (64 atoms, 40 k-points, cell with vacuum) on 16 vCPUs, summing to 14 min.", "r²SCAN single point, 3 runs (8 atoms): from 14 s (1,573 k-points) to 54 s (1,672 k-points) on 4 vCPUs (AMD EPYC), summing to 1.8 min.", "Together these used 22 vCPU-hours.", "These runs were for 6 cuts of its faces together."]}}